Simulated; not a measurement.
{"formula": "Cs3CoF5", "space_group": "I4/mcm", "property": "magnetic ordering temperature, exchange couplings and magnons", "method": {"name": "r²SCAN+U (U = 2.3 eV on Co) fit to collinear orders' energies, with a classical Monte Carlo", "program": "The DFT code and UppASD 6.0.2", "known_error": "On oxides and fluorides with a U it was mostly too low, and came within a quarter of the measured ordering temperature for 7 of 9 in our first test but only 1 of 11 in a second, where it gave 0.1 to 2 times the measured one, and it was far too high for a ferromagnetic iodide."}, "notes": ["These values belong to the calculated collinear order, which may well not be the real one, and another order would have others.", "The couplings are from the energies of collinear orders, with the relaxed crystal held. 11 runs were made, in cells of up to 36 atoms. The k-meshes have 15 to 27 points.", "The remaining notes are on the crystal's structure and ground state.", "In our tests on five chlorides and bromides, the gap in r²SCAN with a U was up to 1.5 eV too narrow. We have tested no fluoride, whose gap may be several eV too narrow.", "r²SCAN+U can choose the wrong magnetic order, or give one to a crystal that really has none."], "caution": "The crystal's structure or ground state is in some doubt; see the notes after the results.", "structure": {"cell": {"a": 7.948, "c": 12.728}, "sites": [["Cs", "4a", 0, 0, 0.25], ["Cs", "8h", 0.1756, 0.6756, 0], ["Co", "4b", 0, 0.5, 0.25], ["F", "4c", 0, 0, 0], ["F", "16l", 0.1356, 0.6356, 0.3411]], "relaxed_in": "r²SCAN+U (U = 2.3 eV on Co)", "starting_structure": "a calculated one from the Alexandria database"}, "values": {"curie_temperature_K": null}, "ground_state": {"method": "r²SCAN+U", "program": "dft", "energy_above_hull_meV_per_atom": 37, "magnetic_order": "ferromagnetic", "kind_of_order_is_decided_in_this_method": false}, "notes_on_the_results": {"notes": ["They are fitted to E = −Σ J e·e over pairs of unit vectors, so a positive J favours parallel spins. There are 4 couplings, out to 8.5 Å, which take in those of longer bonds. The fit misses the energies by 0.00 meV per spin, where those energies span 0.04 meV per spin. The spins are Co 3.0 μB, by the orders' net moments.", "No coupling reaches 0.01 meV, so its spins are as good as free, and there are no values.", "The remaining notes are on the crystal's structure and ground state.", "The magnetic order is undecided, since the lowest states are too close to rank with confidence.", "The gap depends on the order: in r²SCAN+U and on the same k-points, another state, with opposed spins and no net moment, has a gap that is 0.10 eV wider."]}, "run_times": {"this_property": ["r²SCAN+U single point, 2 runs (18 atoms, 3×3×3 k-mesh, spin-polarised): 19 to 28 s each on 4 vCPUs (Intel Xeon).", "r²SCAN+U single point, 9 runs (36 atoms, spin-polarised): from 14 s (18 k-points) to 39 s (15 k-points) on 16 vCPUs (Intel Xeon), summing to 3.7 min.", "Together these used 63 vCPU-minutes."]}}